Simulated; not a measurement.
{"formula": "Ta6S", "space_group": "C2/c", "property": "surface energy and work function", "of": {"face": "(1 0 0)", "termination": "Ta, with Ta at 0.34 Å and TaS at 0.89 Å beneath it as cut"}, "method": {"name": "r²SCAN on a slab", "program": "dft", "known_error": "In our r²SCAN tests, work functions were 0.2 eV too low on average and up to 0.7 (37 faces of 16 crystals), and five elements' mean surface energies within 21% of measurement; compounds' are untested."}, "notes": ["The surface stress is rough: in our test on one face of a metal, it went from 0.8 to 1.9 N/m with the mesh and the thickness.", "The cut breaks 43.4 Ta–Ta (2.72 to 3.68 Å) and 10.2 Ta–S (2.49 to 2.56 Å) bonds per nm², for the two new faces together.", "The slab is bare and stoichiometric. A learned potential (PET-OMat) chose its cut and starting positions, from which r²SCAN relaxed it. A reconstruction may have been missed, and no other thickness was tried.", "The values leave out spin–orbit coupling."], "values": {"surface_energy_J_per_m2": 2.24, "work_function_eV": 3.82, "tensile_surface_stress_averaged_over_directions_N_per_m": 1.4, "outer_atoms_move_out_from_slab_middle_A": {"Ta": -0.29}}, "structure": {"cell": {"a": 14.2, "b": 5.275, "c": 14.835, "beta": 118.08}, "sites": [["Ta", "8f", 0.0363, 0.1476, 0.1742], ["Ta", "8f", 0.0631, 0.3369, 0.5943], ["Ta", "8f", 0.106, 0.319, 0.8174], ["Ta", "8f", 0.1609, 0.1595, 0.0459], ["Ta", "8f", 0.2111, 0.1478, 0.3969], ["Ta", "8f", 0.2477, 0.4076, 0.2518], ["S", "8f", 0.1089, 0.4138, 0.4565]], "relaxed_in": "r²SCAN", "starting_structure": "a measured one from the Crystallography Open Database", "slab": {"atoms": 56, "thickness_A": 12.5, "surface_cell": {"a": 5.28, "b": 14.84, "gamma": 90.0}}}, "ground_state": {"method": "r²SCAN", "program": "dft", "energy_above_hull_meV_per_atom": 0, "magnetic_order": "none"}, "run_times": {"this_property": ["The learned potential PET-OMat, first guess at the structure, which DFT may not use (28 atoms): 12 s on 4 vCPUs (AMD EPYC).", "The learned potential PET-OMat, screening and relaxations of candidate slabs, 3 runs (at most 112 atoms): from 2.1 min (1 face) to 5.7 min (13 faces) on 16 vCPUs (AMD EPYC), summing to 9.9 min.", "r²SCAN relaxation in a fixed cell, 3 runs (cell with vacuum): from 35 s (28 atoms, 35 k-points, 5 steps) to 1.7 min (56 atoms, 21 k-points, 6 steps) on 16 vCPUs (AMD EPYC), summing to 3.5 min.", "r²SCAN single point, 6 runs: from 53 s (28 atoms, 484 k-points) to 2.2 min (56 atoms, 55 k-points, cell with vacuum) on 16 vCPUs (AMD EPYC), summing to 9.2 min.", "Together these used 6.0 vCPU-hours.", "These runs were for 3 cuts of its faces together."]}}